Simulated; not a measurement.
{"property": "XPS core-level shifts at a defect", "host": "hafnon, HfSiO₄", "formula": "HfSiO4", "space_group": "I4_1/amd", "defect": "Sn on a site of Hf", "symbol": "Sn_Hf(0)", "charge": 0, "series": ["Core-level shifts of the host's atoms around a guest on a site of Hf in hafnon, HfSiO₄"], "method": "Every value is calculated by DFT, and not measured, in the plane-wave PAW program VASP 6.6.1. The cell has 180 sites, on a lattice from r²SCAN in our DFT code, with one mean-value k-point, a cutoff of 410 eV and the PAW files Hf_sv_GW, O, Si_GW and Sn_d. The start is the lowest state of this charge in an earlier search of many sites, shapes and spins, in r²SCAN and HSE06. Its relaxation is in the meta-GGA r²SCAN, as a closed shell. That state's bonds, charges and core levels are used to choose at most three atoms, within 5.5 Å of the defect. On that structure, r²SCAN, the screened hybrid HSE06 and the GGA PBEsol give each one's binding energy as the difference of two total energies (ΔSCF), without and with a whole core hole. Its electron leaves the cell, the valence electrons relax, and the atoms and the other core electrons are held. The hole has no spin, and there is no spin–orbit coupling. Such an energy holds a constant of the PAW file, so only its shift is given, from a reference in the same supercell. Our own code aligns each cell with the perfect one by its far atoms' core levels, and takes out the potential of a charged defect's images, as Kumagai and Oba's point charges (Phys. Rev. B 89, 195205) in the crystal's calculated static permittivity. Bader charges are from critic2, with the smooth valence density summed in the whole density's basins, so they can differ from all-electron ones. The warm-ups start from neutral atoms' density, which in a charged cell draws a harmless warning from VASP's mixer (BRMIX).", "definitions": "A positive shift is to a higher binding energy. It's that between two peaks of one sample, with one Fermi level, in the limit of few defects. A defect that moves the Fermi level also moves all the peaks together, which isn't counted. A charged defect's own potential is counted, with no screening by free carriers or by a nearby defect of the other sign. The initial-state part is from the Kohn–Sham core level in the ground state, and the screening part is the rest, which is negative where the electrons screen the hole better than at the reference. The final state is the one that an SCF with a closed shell reached, and there are no satellites, widths or intensities. Few atoms lie beside a dilute defect, so a shift doesn't show that its peak could be seen. A small v is a vacancy.", "lab_check": "This method missed its lab check, whose mark was a mean miss of 25%. On 36 shifts of a host's atom with one or two known bonds changed, r²SCAN's mean miss was 0.63 eV, or 56% of the measured shifts' mean size (59% in HSE06 and 52% in PBEsol). Of the 34 that were measured at 0.3 eV or more, it gave 33 the right sign and 1 almost no shift, but it gave the smaller shift of Si–H in silicon the wrong sign. All are lines of O, C, Si, Ge or As, so no metal's line was checked, and none was measured at a lone defect in a bulk crystal. They are of the same bond at a surface, at an interface or in a film, where its strain, screening and charge differ. Our shift was too large in 13 of the 14 where our defect was charged (mostly O–H), and too small in 15 of the 22 where it was neutral. On 6 shifts between two forms of a guest, mostly in heavily doped or implanted samples, r²SCAN's mean miss was 2.55 eV (89%), with every sign right. Most of that miss is from two shifts in SiO₂ between forms of opposite charge, which it made about 2.5 times too large.", "known_error": "In our tests in r²SCAN, a cell about twice as large moved 35 shifts at 16 charged defects by a mean 0.02 eV (1.5% of their mean size) and at most 0.08, and 12 shifts at 6 neutral ones by a mean 0.04 eV (6%) and at most 0.15, at a deep defect in silicon. A cutoff of 600 eV with harder PAW files for the light elements moved 20 shifts by a mean 0.01 eV (0.7%). Like atoms' core levels in the perfect cells differ by up to 0.04 eV, and mostly by under 0.01, so a shift of under 0.1 eV means little. Searching 47 defects again, with three times the random moves, found a state that was over 0.1 eV lower at 5 of their 154 stable charges (3%), all in oxides.", "notes": ["Sn's own line isn't given, as this defect is the reference for Sn's other forms in this crystal.", "In our tests on a few gas molecules, the frozen core of this PAW file for Si made Si 2p shifts about 10% larger than all-electron ΔSCF's in PySCF with bonds to F or Cl, and about 20% with bonds to O."], "lines": [{"line": "O 1s", "atom": "O2", "which": "the O whose bonds the defect changes most, or one of several such, which is on or near a site of its own, 2.1 Å from the nearest part of the defect", "neighbours_in_r²SCAN": "1 Si at 1.63 Å, 1 Sn at 2.09 Å and 1 Hf at 2.26 Å", "Bader_charge_in_r²SCAN_e": -1.47, "against": "the line of O in the perfect crystal", "shift_eV": {"r²SCAN": 0.14, "HSE06": 0.14, "PBEsol": 0.12}, "agreement_between_methods": "The three methods agree on the sign. They span 0.02 eV, or 15% of their mean size.", "parts_in_r²SCAN_eV": {"initial_state": 0.23, "screening": -0.09}, "alignment_and_images_included_in_r²SCAN_eV": 0.02, "reference_sites_in_r²SCAN": [{"neighbours": "1 Si at 1.62 Å and 2 Hf at 2.12 to 2.26 Å", "Bader_charge_e": -1.48}]}, {"line": "Si 2p", "atom": "Si15", "which": "of the Si at and around the defect, the one with the largest initial-state shift, which is on or near a site of its own, 3.6 Å from the nearest part of the defect", "neighbours_in_r²SCAN": "4 O at 1.62 to 1.63 Å", "Bader_charge_in_r²SCAN_e": 3.19, "against": "the line of Si in the perfect crystal", "shift_eV": {"r²SCAN": 0.07, "HSE06": 0.07, "PBEsol": 0.06}, "agreement_between_methods": "The three methods agree that it's within 0.1 eV of zero. They span 0.01 eV.", "parts_in_r²SCAN_eV": {"initial_state": 0.08, "screening": -0.01}, "alignment_and_images_included_in_r²SCAN_eV": 0.02, "reference_sites_in_r²SCAN": [{"neighbours": "4 O at 1.62 Å", "Bader_charge_e": 3.19}]}], "structure_in_r²SCAN": {"shape": "One Sn lies on an 8-fold site of Hf, with 8 O at 2.09 to 2.29 Å.", "largest_force_eV_per_Å": 0.02, "triplet_above_the_closed_shell_at_this_structure_and_k_point_eV": 5.24, "nearest_and_most_shifted_atoms": {"columns": "atom, x, y and z (Å from the defect's middle), Bader charge (e), and initial-state shift (eV; Hf 4f, O 1s and Si 2p) from its own site in the perfect crystal, or for one of the defect's own atoms from its reference", "rows": ["Sn1 0.000 0.000 0.000 +2.67 –", "O2 -0.001 -2.056 -0.394 -1.47 +0.23", "O3 0.001 2.057 -0.394 -1.47 +0.23", "O4 -2.058 0.000 0.390 -1.47 +0.23", "O5 2.058 0.000 0.391 -1.47 +0.23", "O6 0.000 1.224 1.929 -1.48 -0.02", "O7 0.001 -1.224 1.929 -1.48 -0.02", "O8 1.224 0.001 -1.933 -1.48 -0.02", "O9 -1.225 0.000 -1.933 -1.48 -0.03", "Si10 0.000 0.000 2.995 +3.19 -0.02", "Si11 0.000 0.000 -2.998 +3.19 -0.03", "Si12 -3.265 0.001 1.490 +3.19 +0.08", "Si13 3.265 -0.001 1.490 +3.19 +0.08", "Si14 0.000 -3.263 -1.494 +3.19 +0.08", "Si15 0.000 3.263 -1.494 +3.19 +0.08", "Hf16 0.001 -3.287 1.499 +2.73 -0.04"]}, "primitive_cell_Å": ["3.2906 3.2906 2.9854", "-3.2906 -3.2906 2.9854", "3.2906 -3.2906 -2.9854"], "supercell_matrix": [[3, 1, 1], [-1, 0, 2], [-2, -3, -2]], "nearest_image_Å": 13.7}, "run_times": ["r²SCAN relaxation in VASP, with core levels and a triplet's single point (180 atoms): 1,606 s on 16 vCPUs (AMD EPYC).", "r²SCAN relaxation of the perfect cell in VASP, with core levels (180 atoms): 632 s on 16 vCPUs (AMD EPYC).", "r²SCAN single point in VASP, and its Bader charges in critic2, 2 runs (180 atoms): 331 to 389 s each on 16 vCPUs (Intel Xeon).", "r²SCAN single points without a core hole and with each, in VASP, from a semilocal warm-up, 3 runs (180 atoms): 949 to 1,181 s each on 16 vCPUs (AMD EPYC).", "HSE06 single point without a core hole, in VASP, from a semilocal warm-up, 2 runs (180 atoms): 2,858 to 2,988 s each on 16 vCPUs (AMD EPYC).", "HSE06 single point with a core hole, in VASP, from a semilocal warm-up, 4 runs (180 atoms): 1,834 to 2,689 s each on 16 vCPUs (AMD EPYC).", "PBEsol single points without a core hole and with each, in VASP, from a semilocal warm-up, 3 runs (180 atoms): 499 to 768 s each on 16 vCPUs (AMD EPYC).", "PBEsol single point without a core hole, in VASP, from a semilocal warm-up (180 atoms): 259 s on 16 vCPUs (AMD EPYC)."]}